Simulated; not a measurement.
{"material": "amorphous Al₄₄Ge₂₉Si₂₁B₆ oxide", "family": "silicate glasses and oxynitrides", "design": {"base": "Al", "second": "Ge", "second_percent": 29, "third": "Si", "third_percent": 21, "fourth": "B", "fourth_percent": 6, "nitrogen": 0}, "nominal_atomic_percent": {"Al": 16.0, "B": 2.18, "Ge": 10.55, "O": 63.64, "Si": 7.64}, "method": "One cell of this glass, which learned potentials quenched from the melt and DFT then relaxed. One cell's values scatter about the glass's. Springs kept the hot anions from pairing. So fast a quench leaves more disorder than a real glass has, and the composition may really crystallise or unmix. VASP then calculated the cells in r²SCAN+rVV10 at one k-point, without spin. A cell counts as relaxed if no force is over 0.15 eV/Å. A learned potential proposes how the ions follow a strain or a field, and directions in which it slides are pinned. That can leave one cell's modulus a fifth too high. The moduli are Voigt's averages, an upper bound. Neighbours are counted within 1.32 times the cation's usual distance to its three nearest anions, and their means are over the cations. The mean bond length averages each kind of bond's median. The formation energy is from the elements' crystals and molecules, whose runs had their own cutoff and k-meshes, with no correction. The electrons' responses are plain r²SCAN's. The spectrum is of independent electrons on a finer mesh, with the empty bands raised by HSE06's shift. Tauc's line is fitted where α is 30,000 to 200,000 per cm, and no gap is given where it ends well below the cells' lowest transitions. The index is at 633 nm, from ε∞ in a finite field, with that spectrum's dispersion.", "check_against_measurements": {"summary": "Against measurements on dense films and bulk glasses of oxides and oxynitrides, this method's mean error, and its root-mean-square error in a change, were: density 1% low and 5% (45 cases); Young's modulus 18% low and 21% (29 cases); index 1% high and 3% (34 cases); dielectric constant κ 3% low and 37% (76 cases); Tauc gap 13% low and 23% (31 cases, and 1 with no value). Over amorphous materials of all sorts, they were 1% high and 2% for 50 bond lengths, and 1% high and 13% for 53 coordination numbers. No formation energy or thermal conductivity was compared.", "properties": {"density": {"bar": "met", "least_change_taken_as_resolved": "12%"}, "Young's modulus": {"bar": "missed, with an error in a change of 21% (23% among films), against a bar of 11% and 64% for predicting no change", "least_change_taken_as_resolved": "26%"}, "refractive index": {"bar": "missed, with an error in a change of 4.1% among films, against a bar of 3.5% and 19% for predicting no change", "least_change_taken_as_resolved": "7%"}, "dielectric constant κ": {"bar": "missed, with an error in a change of 37% (45% among films), against a bar of 15% and 90% for predicting no change", "least_change_taken_as_resolved": "45%"}, "Tauc gap": {"bar": "missed, with an error in a change of 23%, against a bar of 9% and 39% for predicting no change", "least_change_taken_as_resolved": "26%"}, "mean bond length": {"bar": "missed, with an error in a change of 2.7% among films, against a bar of 2% and 22% for predicting no change", "least_change_taken_as_resolved": "4%"}, "mean coordination number": {"bar": "missed, with an error in a change of 13% (15% among films), against a bar of 10% and 69% for predicting no change", "least_change_taken_as_resolved": "17%"}}}, "atoms_in_the_cell": {"Al": 15, "B": 3, "Ge": 10, "O": 61, "Si": 7}, "density_g_per_cm3": 3.286, "youngs_modulus_gpa": 90.737, "mean_coordination": 4.257, "mean_bond_length_angstrom": 1.735, "formation_energy_ev_per_atom": -2.609, "bulk_modulus_gpa": 73.21, "shear_modulus_gpa": 35.076, "failures": [], "structure_from_the_learned_potential": {"cubic_cell_side_angstrom": 10.575, "positions_angstrom": {"Al": [[3.811, 2.462, 6.177], [1.179, 3.092, 5.481], [2.657, 10.008, 6.041], [2.974, 1.272, 3.687], [1.767, 9.129, 3.049], [7.154, 8.131, 1.83], [9.447, 9.285, 1.875], [4.707, 7.038, 10.548], [6.686, 3.874, 5.967], [7.741, 2.399, 10.339], [4.207, 8.059, 4.998], [1.896, 4.048, 7.977], [1.42, 0.502, 1.528], [1.084, 8.657, 8.252], [4.778, 3.946, 9.106]], "B": [[6.66, 4.884, 10.284], [5.234, 6.511, 2.755], [5.098, 1.121, 8.031]], "Ge": [[2.672, 6.486, 2.391], [9.044, 7.984, 4.775], [3.37, 6.63, 7.498], [10.217, 0.139, 5.994], [9.061, 7.568, 9.745], [9.425, 4.967, 0.893], [4.532, 10.078, 1.3], [3.869, 9.269, 8.828], [4.213, 4.12, 3.713], [7.748, 6.357, 7.18]], "O": [[5.884, 6.98, 1.604], [4.843, 1.054, 0.605], [7.556, 2.56, 6.668], [5.478, 5.519, 9.977], [7.238, 2.061, 1.373], [4.833, 2.513, 7.776], [4.216, 7.335, 3.245], [7.675, 7.132, 8.755], [1.162, 4.778, 6.483], [6.468, 5.206, 7.122], [3.292, 6.478, 0.802], [3.527, 0.845, 5.506], [4.081, 6.578, 5.929], [10.325, 6.822, 5.058], [7.669, 5.395, 0.403], [10.284, 4.212, 4.76], [0.176, 1.674, 5.509], [2.261, 2.704, 6.933], [4.301, 7.432, 8.797], [2.711, 2.901, 4.455], [1.04, 9.921, 6.847], [10.031, 8.59, 8.793], [0.939, 3.519, 9.236], [4.438, 0.363, 3.166], [1.523, 0.322, 3.413], [2.877, 9.638, 1.606], [5.508, 5.347, 3.312], [2.699, 8.94, 4.634], [9.902, 9.507, 4.724], [8.784, 0.197, 2.224], [8.721, 0.137, 6.846], [0.529, 1.482, 0.398], [3.453, 4.911, 8.166], [9.234, 3.356, 10.491], [4.735, 3.064, 2.42], [2.676, 1.808, 1.853], [9.0, 5.161, 2.595], [4.876, 8.93, 10.488], [0.487, 4.182, 1.187], [9.301, 5.506, 7.096], [2.23, 9.292, 9.371], [4.999, 3.521, 5.272], [3.728, 9.023, 7.005], [7.716, 4.562, 4.755], [6.174, 0.508, 7.489], [8.043, 1.324, 9.06], [8.483, 8.109, 3.056], [8.86, 2.562, 3.361], [5.617, 9.123, 4.776], [1.706, 7.112, 7.651], [3.824, 3.304, 10.415], [6.105, 9.531, 2.206], [4.146, 0.451, 8.696], [7.767, 7.588, 5.888], [1.358, 7.418, 2.865], [6.559, 3.603, 9.728], [6.918, 0.868, 3.876], [8.37, 8.496, 0.588], [0.516, 9.498, 1.665], [10.033, 6.364, 10.546], [2.754, 5.032, 3.32]], "Si": [[8.895, 4.096, 3.8], [5.81, 10.291, 3.724], [7.921, 1.438, 2.67], [4.02, 2.38, 1.117], [0.33, 3.019, 0.039], [10.38, 5.454, 5.904], [7.676, 1.204, 7.506]]}}, "structure_relaxed_by_dft": {"cubic_cell_side_angstrom": 10.568, "positions_angstrom": {"Al": [[3.81, 2.458, 6.175], [1.181, 3.1, 5.483], [2.657, 9.993, 6.023], [2.973, 1.272, 3.684], [1.758, 9.116, 3.043], [7.145, 8.114, 1.814], [9.431, 9.288, 1.87], [4.696, 7.03, 10.529], [6.68, 3.865, 5.98], [7.746, 2.399, 10.344], [4.195, 8.04, 4.984], [1.903, 4.038, 7.987], [1.418, 0.499, 1.531], [1.085, 8.641, 8.237], [4.797, 3.949, 9.09]], "B": [[6.667, 4.892, 10.284], [5.212, 6.508, 2.748], [5.103, 1.117, 8.025]], "Ge": [[2.638, 6.469, 2.357], [9.027, 7.977, 4.768], [3.375, 6.614, 7.476], [10.219, 0.14, 5.98], [9.049, 7.576, 9.731], [9.424, 4.988, 0.905], [4.532, 10.063, 1.298], [3.877, 9.254, 8.807], [4.213, 4.117, 3.711], [7.721, 6.358, 7.184]], "O": [[5.861, 6.975, 1.59], [4.855, 1.047, 0.598], [7.558, 2.553, 6.675], [5.48, 5.519, 9.967], [7.227, 2.079, 1.385], [4.841, 2.513, 7.765], [4.187, 7.327, 3.226], [7.644, 7.149, 8.754], [1.154, 4.768, 6.503], [6.445, 5.191, 7.136], [3.262, 6.471, 0.766], [3.52, 0.843, 5.503], [4.069, 6.548, 5.895], [10.316, 6.823, 5.071], [7.672, 5.42, 0.41], [10.28, 4.217, 4.773], [0.179, 1.682, 5.505], [2.265, 2.703, 6.933], [4.309, 7.418, 8.776], [2.72, 2.906, 4.457], [1.048, 9.905, 6.832], [10.02, 8.585, 8.76], [0.937, 3.516, 9.241], [4.439, 0.365, 3.168], [1.522, 0.323, 3.415], [2.871, 9.633, 1.604], [5.501, 5.349, 3.316], [2.69, 8.925, 4.62], [9.898, 9.498, 4.712], [8.778, 0.21, 2.221], [8.728, 0.13, 6.845], [0.519, 1.499, 0.433], [3.462, 4.899, 8.155], [9.228, 3.37, 10.506], [4.749, 3.06, 2.419], [2.69, 1.798, 1.85], [9.0, 5.173, 2.611], [4.872, 8.916, 10.477], [0.503, 4.208, 1.199], [9.286, 5.511, 7.117], [2.233, 9.28, 9.35], [5.006, 3.508, 5.273], [3.735, 9.006, 6.976], [7.714, 4.566, 4.779], [6.186, 0.495, 7.499], [8.051, 1.316, 9.072], [8.47, 8.11, 3.046], [8.854, 2.571, 3.372], [5.609, 9.097, 4.765], [1.705, 7.096, 7.638], [3.841, 3.297, 10.399], [6.109, 9.523, 2.204], [4.141, 0.447, 8.677], [7.739, 7.58, 5.877], [1.333, 7.406, 2.858], [6.573, 3.606, 9.727], [6.919, 0.864, 3.884], [8.358, 8.506, 0.582], [0.509, 9.495, 1.666], [10.034, 6.385, 10.549], [2.746, 5.012, 3.286]], "Si": [[8.89, 4.105, 3.815], [5.81, 10.277, 3.725], [7.917, 1.448, 2.678], [4.034, 2.377, 1.113], [0.33, 3.035, 0.061], [10.37, 5.457, 5.924], [7.686, 1.194, 7.514]]}}, "run_times": ["melt and quench on the learned potential PET-MAD-S 1.6 (with VASP's single points, to correct its pressure), 6 runs (96 to 102 atoms): 6,460 to 9,452 s each on 4 vCPUs (AMD EPYC).", "r²SCAN+rVV10 relaxation in VASP, 6 runs (96 to 102 atoms): 393 to 1,237 s each on 16 vCPUs (AMD EPYC, Intel Xeon).", "r²SCAN response to a field in VASP, 4 runs (99 to 102 atoms): 1,064 to 2,238 s each on 16 vCPUs (AMD EPYC, Intel Xeon).", "r²SCAN response to a field in VASP (again, by damped steps, as the Born charges had missed their sum rule), 2 runs (99 to 102 atoms): 1,846 to 2,307 s each on 16 vCPUs (AMD EPYC, Intel Xeon).", "r²SCAN+rVV10 force constants in VASP, 4 runs (99 to 102 atoms): 827 to 1,259 s each on 16 vCPUs (AMD EPYC, Intel Xeon).", "r²SCAN+rVV10 elastic constants in VASP, 6 runs (96 to 102 atoms): 854 to 2,881 s each on 16 vCPUs (AMD EPYC, Intel Xeon).", "HSE06 levels in VASP, 4 runs (99 to 102 atoms): 160 to 266 s each on 16 vCPUs (AMD EPYC, Intel Xeon).", "r²SCAN optical spectrum in VASP, 4 runs (99 to 102 atoms): 624 to 728 s each on 16 vCPUs (AMD EPYC, Intel Xeon)."]}